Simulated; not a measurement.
{"formula": "Cs2YCuI6", "space_group": "C2/m", "property": "electric field gradients and quadrupole couplings", "method": {"name": "r²SCAN+rVV10", "program": "dft", "known_error": "In our tests on 74 crystals, 83 quadrupole couplings of various elements lay typically 10% from the measured ones, and within 25% four times in five, though small ones can be far off."}, "notes": ["The gradients are for atoms at rest. Vzz is the tensor's principal value of largest size. A coupling is the size of eQVzz/h, for the isotope's tabulated quadrupole moment Q (Stone, IAEA, INDC(NDS)-0833, 2021). A site's number counts its element's sites in the structure's order.", "Spin–orbit coupling is left out, which can move the gradients at and beside I. In our tests it moved some heavy elements' by next to nothing, and Bi's in Bi₂Se₃ by over half.", "The remaining notes are on the crystal's structure and ground state.", "r²SCAN binds monovalent Cu in halides too weakly against divalent Cu and the metal, by 0.3 to 0.5 eV for each Cu atom in our tests against measurement. So it makes the real CuCl, CuBr and CuI unstable, and halides with less Cu too stable.", "r²SCAN+rVV10 puts Cu's and Ag's filled d levels too high, so such a compound's gap is typically 1 to 2 eV too narrow, and can close."], "caution": "Some of these results are doubtful; see the notes after them.", "values": {"sites": {"Cs": {"Vzz_1e21_V_per_m2": -1.95, "asymmetry": 0.89, "isotope": "133Cs", "quadrupole_coupling_size_MHz": 0.162, "highest_NQR_line_MHz": 0.032}, "Y": {"Vzz_1e21_V_per_m2": 3.4, "asymmetry": 0.35}, "Cu": {"Vzz_1e21_V_per_m2": -4.53, "asymmetry": 0.46, "Vzz_axis": "towards a neighbouring I", "isotope": "63Cu", "quadrupole_coupling_size_MHz": 24.1, "highest_NQR_line_MHz": 12.5}, "I1": {"Vzz_1e21_V_per_m2": 16.4, "asymmetry": 0.09, "isotope": "127I", "quadrupole_coupling_size_MHz": 272, "highest_NQR_line_MHz": 81.5}, "I2": {"Vzz_1e21_V_per_m2": 18.5, "asymmetry": 0.18, "isotope": "127I", "quadrupole_coupling_size_MHz": 308, "highest_NQR_line_MHz": 91.9}, "I3": {"Vzz_1e21_V_per_m2": 31.7, "asymmetry": 0.02, "isotope": "127I", "quadrupole_coupling_size_MHz": 528, "highest_NQR_line_MHz": 158}}}, "structure": {"cell": {"a": 10.966, "b": 12.5, "c": 7.997, "beta": 132.03}, "sites": [["Cs", "4g", 0, 0.2554, 0], ["Y", "2c", 0, 0, 0.5], ["Cu", "2d", 0, 0.5, 0.5], ["I", "4h", 0, 0.242, 0.5], ["I", "4i", 0.2005, 0, 0.9981], ["I", "4i", 0.3193, 0, 0.5972]], "relaxed_in": "r²SCAN+rVV10", "starting_structure": "a calculated one from the Alexandria database"}, "ground_state": {"method": "r²SCAN+rVV10", "program": "dft", "energy_above_hull_meV_per_atom": 57, "magnetic_order": "none"}, "notes_on_the_results": {"notes": ["By Löwdin's projections, Cu's d orbitals hold 9.91 electrons, and dxy + dx²−y² − (dxz + dyz)/2 − dz² is +0.04, with z along the axis of Vzz. These counts move charge from anions to cations, so they compare only between sites with like neighbours, and to about 0.03 electron. A positive imbalance makes Vzz more positive, but uneven p orbitals, which aren't counted, often outweigh it.", "Where the asymmetry is near 1, Vzz's sign and axis say little."]}, "run_times": {"this_property": ["r²SCAN+rVV10 single point with electric field gradients (10 atoms, 5×5×5 k-mesh): 10 s on 16 vCPUs (AMD EPYC).", "r²SCAN+rVV10 single point (10 atoms, 5×5×5 k-mesh): 13 s on 16 vCPUs (AMD EPYC).", "Together these used 6.1 vCPU-minutes."]}}